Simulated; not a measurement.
{"formula": "SnO2", "space_group": "Pa-3", "property": "point defect", "of": {"defect": "Yb on Sn's site"}, "method": {"name": "r²SCAN supercell at one k-point, searched from several starting structures in PBEsol, corrected for its size, and set against HSE06's band edges", "program": "VASP 6.6.1, with our DFT code for the band edges and the permittivity, and pydefect 0.10.1 for the correction", "known_error": "Levels of a 4f shell weren't checked against measurement, but in r²SCAN Eu's lay 1.1 and 2.9 eV nearer the valence band, in two crystals, than an empirical model of spectra puts them; formation energies were 0.5 eV off for Schottky and Frenkel pairs, nearly all in halides, and a like calculation of neutral oxygen vacancies was 0.8 eV off."}, "notes": ["Each charge's spin was chosen at a k-point that splits degenerate levels, and in PBEsol unless another came close there, so a higher one may be the true one. Only the nearest neighbours are listed, so longer bonds may be left out.", "The remaining notes are on the crystal's structure and ground state.", "The gap of an oxide of Zn, Cd, In or tetravalent Sn in r²SCAN is often half the real one."], "caution": "Some of these results are doubtful; see the notes after them.", "values": {"stable_charges": null, "transition_levels": null, "formation_energy_with_fermi_level_at_valence_band_top_eV": null, "formation_energy_with_fermi_level_in_mid_gap_eV": null}, "structure": {"cell": {"a": 5.101}, "sites": [["Sn", "4a", 0, 0, 0], ["O", "8c", 0.3397, 0.3397, 0.3397]], "relaxed_in": "r²SCAN", "starting_structure": "a calculated one from the Materials Project"}, "ground_state": {"method": "r²SCAN", "program": "our DFT code", "energy_above_hull_meV_per_atom": 99, "magnetic_order": "none"}, "notes_on_the_results": {"notes": ["Charges from +4 to −2 were calculated, in a supercell of 96 atoms whose images lie 10.2 Å apart. There, at one mean-value k-point, away from Γ, VASP relaxed 29 defect structures with PBEsol, and then, with r²SCAN, the best at each charge that the defect held. A relaxation stops, often at its first step in the second functional, once it is predicted to gain under 4 meV more in the first or 8 meV in the second, and that gain is counted. One that runs out of steps may have up to 50 meV left. The size correction (after Kumagai and Oba) uses a static permittivity of 21.", "The band edges are HSE06's, by our DFT code, 2.6 eV apart. Aligned by the mean electrostatic potential, HSE06's valence-band top lies 0.85 eV below r²SCAN's, and its conduction-band bottom 0.09 eV above r²SCAN's, whose gap is 1.62 eV with the supercell's settings. These values leave out spin–orbit coupling, which hardly changes the ground state's gap. Unless it is said below, a deep level stays put while those edges move, so its depth changes by that edge's shift.", "The defect's levels aren't settled, since at a charge of 0 and −2 a run didn't finish or didn't settle.", "The study goes on without counting those runs of the defect, so none of the numbers below is settled. That leaves no calculated state at a charge of −2, though one there may be stable. It may lie far lower, so any formation energy below may be far too high, and any charge beyond those that were calculated is a guess. As the Fermi level rises through the gap, the defect's charge goes from +4 to +1, then 0, then −1. (+4/+1) lies 0.20 eV above the valence-band top and 2.36 eV below the conduction-band bottom. It takes more than one electron at once (negative U), and there the charge +3 lies 0.27 eV higher and +2 lies 0.36 eV higher. (+1/0) lies 0.92 eV above the valence-band top and 1.65 eV below the conduction-band bottom. (0/−1) lies 1.39 eV above the valence-band top and 1.18 eV below the conduction-band bottom. At a charge of +4 the hole has a wide orbital made of the band's own states, so that hole's energy is counted from the valence-band top, and moves with it from r²SCAN to HSE06.", "At a charge of −1, with one unpaired electron and 93% of the atoms' spin on one Yb, it has 6 O at 2.21 Å, where Sn had 6 O at 2.08 Å. At a charge of 0, with two unpaired electrons and 53% of the atoms' spin on one Yb, it has 6 O at 2.18 Å, where Sn had 6 O at 2.08 Å. At a charge of +1, with three unpaired electrons and 33% of the atoms' spin on one Yb, it has 6 O at 2.18 Å, where Sn had 6 O at 2.08 Å. At a charge of +4, with four unpaired electrons, it has 6 O at 2.10 to 2.28 Å, where Sn had 6 O at 2.08 Å, and lies 0.3 Å off the site, and one O atom has moved 1.0 Å off its site, and two O have formed a bond of 1.46 Å.", "Formation energy, not settled: 2.25 eV with the Fermi level in mid-gap (0.72 eV at the valence-band top and 1.07 eV at the conduction-band bottom), under the conditions of growth that favour the defect most, with chemical potentials, counted from the elements at 0 K, of −7.54 eV for Yb and −3.11 eV for Sn, in equilibrium with O₂ gas at 1000 K and 1 bar and solid Yb₂Sn₂O₇ from the Materials Project.", "At a charge of −1 the defect can capture a hole from the valence-band top, which frees 1.39 eV. Its luminescence isn't settled, since its levels aren't, so these numbers are only for information. The atoms then move, by 1.2 amu^½ Å in mass-weighted distance, and give 0.40 eV to phonons, so the emission peaks at 0.99 eV. Of that relaxation, 0.27 eV is the correction for the cell's size, mostly for the ions' polarisation beyond it. The motion and its forces are only those within the cell. By the forces that set off that motion, the phonons' mean energy is 60 meV, and so the Huang–Rhys factor is 6.6. That makes the band 0.36 eV wide at half its height in the cold, and 0.40 eV at 300 K. The two states' parabolas cross 0.61 eV up, which is the classical barrier to capture without light. Any error in HSE06's gap passes into these energies.", "At a charge of 0 and −2 at least one starting structure didn't settle, or rearranged the whole cell, and is left out. Where Yb has a partly filled d or f shell, its levels are less sure, since r²SCAN misplaces such a shell. Spin–orbit coupling is left out, though it is strong in the f shell of Yb. That near the valence-band top, and at so high a charge, (+4/+1) may not lie in the gap at all, given the error of the correction for the cell's size.", "The remaining notes are on the crystal's structure and ground state.", "The crystal lies 99 meV per atom above another structure of this formula, one from the Materials Project in space group P4_2/mnm."]}, "run_times": {"this_property": ["Our DFT code, r²SCAN single point (12 atoms, 5×5×5 k-mesh): 7 s on 4 vCPUs (Intel Xeon).", "Our DFT code, HSE06 single point with band energies (12 atoms, 5×5×5 k-mesh, bands at 1 k-point): 22 s on 16 vCPUs (Intel Xeon).", "Our DFT code, r²SCAN single point with band energies (12 atoms, 128 k-points, bands at 4 k-points): 6 s on 4 vCPUs (Intel Xeon).", "Our DFT code, r²SCAN DFPT Γ-point phonons, permittivity and Born charges with their ground state (12 atoms, 108 k-points, further k-points of its own for the field's response): 27 s on 16 vCPUs (AMD EPYC).", "pydefect, finite-size charge corrections, 31 runs: 2 to 4 s each on 4 vCPUs, summing to 79 s.", "Its runs, timed or not, include those on the perfect crystal, and any on an element, but not those behind its hull of competing phases."]}}